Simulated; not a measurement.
{"formula": "La2Rh4ZnGe3", "space_group": "P-4m2", "property": "optical response and colour of a metal", "method": {"name": "r²SCAN", "program": "dft", "known_error": "In our tests on 21 metals, its reflectance near 633 nm missed the measured one by 4 percentage points in the median, but by 19 to 28 in copper, TiN and AuAl₂, and in an earlier test by 38 in VN."}, "notes": ["The spectrum is that of independent particles, without local fields or spin–orbit coupling. The free electrons' damping isn't calculated, but taken as 0.1 eV. The transitions between bands are smeared by 0.1 eV, and their lifetimes, which would smooth peaks and dips, are left out.", "A reflectance is a flat surface's at normal incidence, and the colour is that of its mirror reflection in daylight. They and ε are means over polarisations. The film is free-standing and has that mean ε, and the sunlight is AM1.5G. The sphere is far smaller than the wavelength, and a value for a range is a mean over photon energy.", "r²SCAN misplaces the f levels of La, so the transitions from or to them are unreliable.", "The lowest plasmon is taken as the first energy at which ε₁ rises through zero with an ε₂ under 2, or under 5 if that zero is sharp. The strongest peak of energy loss can lie far higher. Over 8 eV ε₁ often grazes zero, so the plasmon can be many eV wide, and another zero could have counted. Its energy hasn't been tested against measurement."], "values": {"unscreened_plasma_energy_of_free_electrons_eV": 3.67, "least_unscreened_plasma_energy_over_polarisations_eV": 2.51, "polarisation_of_plasmon_and_onset": "across c", "lowest_plasmon_eV": 14.23, "interband_onset_eV": null, "reflectance_percent": {"450 nm": 49, "550 nm": 52, "633 nm": 51, "650 nm": 51}, "permittivity_at_633_nm": {"ε1": 0.31, "ε2": 17}, "interband_ε2": {"0.5 eV": 67, "0.75 eV": 44, "1 eV": 37, "1.25 eV": 25, "1.5 eV": 22, "2 eV": 17, "3 eV": 13, "5 eV": 7.5}, "colour_CIELAB": {"L*": 76, "a*": 0, "b*": 2, "C*": 2}, "sunlight_absorbed_by_an_opaque_piece_percent": 43, "daylight_through_a_10_nm_film_percent": 28, "width_of_hyperbolic_range_eV": 0.0, "absorption_of_a_small_sphere_in_water_um2_per_um3": {"400 to 700 nm": 17, "700 to 1350 nm": 6.1}, "mean_interband_ε2_from_800_to_2500_nm": 36}, "structure": {"cell": {"a": 4.256, "c": 10.223}, "sites": [["La", "2g", 0, 0.5, 0.2542], ["Rh", "1a", 0, 0, 0], ["Rh", "1b", 0.5, 0.5, 0], ["Rh", "2g", 0, 0.5, 0.6314], ["Zn", "1c", 0.5, 0.5, 0.5], ["Ge", "1d", 0, 0, 0.5], ["Ge", "2g", 0, 0.5, 0.8734]], "relaxed_in": "r²SCAN", "starting_structure": "a calculated one from the Alexandria database"}, "ground_state": {"method": "r²SCAN", "program": "dft", "energy_above_hull_meV_per_atom": 1, "magnetic_order": "none"}, "notes_on_the_results": {"notes": ["The free electrons' plasma energy is 3.67 eV (4.1 across c and 2.5 along c). The plasmon is given for light polarised across c, where the crystal conducts best. That polarisation's ε₁ first rises through zero at 1.36 eV, but with an ε₂ of 26 that is too damped to count as a plasmon. The lowest zero that is sharp, or has little loss, is the plasmon at 14.23 eV.", "For light polarised across c, the ε₂ of the transitions between bands is already over 1 at 0.3 eV, the lowest energy that is looked at, so no onset is given. A clear window, in which it stays under 1 just above the plasmon, is looked for only where the plasmon lies under 5 eV.", "At 633 nm, by axis, ε is 1.1 + 20i across c and −1.2 + 13i along c. Depending on the polarisation, it reflects 53% across c and 48% along c, a contrast of 4 points by the unrounded values.", "The absorption of a small sphere of it in water has no strong, clear peak between 0.5 and 5 eV, but rises to 58 μm² per μm³ by 5 eV. The sphere's plasmon needs ε₁ near −3.5 and a small ε₂.", "From 4.76 eV to 6.22 eV, ε₁ is negative for one polarisation and positive for another, and that is the widest of several such stretches. But to count as hyperbolic it has to be larger in size than ε₂ in both, and no such range is 0.05 eV wide. Within that stretch it comes nearest at 5.32 eV, where ε is 0.97 + 6.4i across c and −1.2 + 7.5i along c."]}, "run_times": {"this_property": ["r²SCAN single point with independent-particle optics (10 atoms, 294 k-points, 147-point k-mesh for the optics, 174 bands, k·p interpolation between the k-points): 1.7 min on 4 vCPUs (AMD EPYC)."]}}